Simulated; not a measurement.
{"formula": "Mg2Cd3Se5", "space_group": "I-4m2", "property": "electric field gradients and quadrupole couplings", "method": {"name": "r²SCAN+rVV10", "program": "dft", "known_error": "In our tests on 74 crystals, 83 quadrupole couplings of various elements lay typically 10% from the measured ones, and within 25% four times in five, though small ones can be far off."}, "notes": ["The gradients are for atoms at rest. Vzz is the tensor's principal value of largest size. A coupling is the size of eQVzz/h, for the isotope's tabulated quadrupole moment Q (Stone, IAEA, INDC(NDS)-0833, 2021). A site's number counts its element's sites in the structure's order.", "The remaining notes are on the crystal's structure and ground state.", "The gap in r²SCAN+rVV10 is typically 20 to 30% too narrow, by our tests."], "caution": "Some of these results are doubtful; see the notes after them.", "values": {"sites": {"Mg": {"Vzz_1e21_V_per_m2": 0.27, "asymmetry": 0.01, "Vzz_axis": "along c", "isotope": "25Mg", "quadrupole_coupling_size_MHz": 1.31, "highest_NQR_line_MHz": 0.393}, "Cd1": {"Vzz_1e21_V_per_m2": -0.84, "asymmetry": 0.0}, "Cd2": {"Vzz_1e21_V_per_m2": -0.85, "asymmetry": 0.0}, "Se1": {"Vzz_1e21_V_per_m2": 1.01, "asymmetry": 0.0}, "Se2": {"Vzz_1e21_V_per_m2": -6.61, "asymmetry": 0.92}, "Se3": {"Vzz_1e21_V_per_m2": -6.59, "asymmetry": 0.93}}}, "structure": {"cell": {"a": 4.27, "c": 30.065}, "sites": [["Mg", "4e", 0, 0, 0.4008], ["Cd", "2a", 0, 0, 0], ["Cd", "4e", 0, 0, 0.1984], ["Se", "2c", 0, 0.5, 0.25], ["Se", "4f", 0, 0.5, 0.0519], ["Se", "4f", 0, 0.5, 0.6466]], "relaxed_in": "r²SCAN+rVV10", "starting_structure": "a calculated one, made by putting other elements into a structure from the Materials Project or the Crystallography Open Database and relaxing it with the learned potential PET-OMat"}, "ground_state": {"method": "r²SCAN+rVV10", "program": "dft", "energy_above_hull_meV_per_atom": 12, "magnetic_order": "none"}, "notes_on_the_results": {"notes": ["Where the asymmetry is near 1, Vzz's sign and axis say little."]}, "run_times": {"this_property": ["r²SCAN+rVV10 single point with electric field gradients (10 atoms, 144 k-points): 40 s on 4 vCPUs (AMD EPYC)."]}}